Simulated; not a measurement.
{"formula": "Ho2MgSe4", "space_group": "Fd-3m", "property": "band gap", "method": {"name": "HSE06, without phonons or spin–orbit coupling", "program": "our DFT code", "known_error": "In our tests on six semiconductors with 4f electrons in the core, HSE06's gap was narrower than the measured one, mostly an edge of absorption, by 0.35 eV on average and by up to 0.6."}, "notes": ["Real 4f levels can lie within the gap, and absorb light below it.", "The remaining notes are on the crystal's structure and ground state.", "Ho is calculated as trivalent, with its 4f electrons held in the core, so their moment and levels are left out. Its PAW file is pslibrary's, regenerated with an added f projector that was set by agreement with VASP."], "caution": "The crystal's structure or ground state is in some doubt; see the notes after the results.", "structure": {"origin_choice": 2, "cell": {"a": 11.526}, "sites": [["Ho", "16c", 0, 0, 0], ["Mg", "8b", 0.375, 0.375, 0.375], ["Se", "32e", 0.2455, 0.2455, 0.2455]], "relaxed_in": "r²SCAN+rVV10", "starting_structure": "a calculated one from the Materials Project"}, "values": {"band_gap_eV": 2.14, "gap_type": "direct", "valence_top_at": "Γ", "conduction_bottom_at": "Γ", "least_direct_gap_eV": 2.14}, "ground_state": {"method": "r²SCAN+rVV10", "program": "our DFT code", "energy_above_hull_meV_per_atom": 6, "band_gap_eV": 1.76, "magnetic_order_without_4f_moments": "none"}, "notes_on_the_results": {"notes": ["The remaining notes are on the crystal's structure and ground state.", "Learned potentials relaxed some other structures of this formula and put them higher, and DFT didn't calculate them, so one may still be lower."]}, "run_times": {"this_property": ["Our DFT code, HSE06 single point with band energies (14 atoms, 3×3×3 k-mesh, bands at 2 k-points): 60 s on 16 vCPUs (AMD EPYC)."]}}